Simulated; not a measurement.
{"formula": "RbVO2(SO4)", "space_group": "P2_12_12_1", "property": "spin–orbit splittings at the band edges", "method": {"name": "r²SCAN with spin–orbit coupling", "program": "dft", "known_error": "In our tests on 11 semiconductors with no atom heavier than tellurium, r²SCAN's split-off energies were typically 5% under the measured ones (in Carrier and Wei, arXiv:cond-mat/0403409), while its gaps are usually too narrow, and its spin splittings have had only one test against measurement (Sakano et al., arXiv:1205.3005)."}, "notes": ["The bands, and so the gap, were made self-consistent with spin–orbit coupling, with no atom moved.", "Coordinates of k are in the reciprocal axes of the conventional cell.", "The remaining notes are on the crystal's structure and ground state.", "The gap in r²SCAN is typically 20 to 30% too narrow, by our tests."], "structure": {"cell": {"a": 5.52, "b": 8.927, "c": 10.956}, "sites": [["Rb", "4a", -0.0065, 0.1887, 0.3481], ["V", "4a", 0.0391, 0.1517, 0.9433], ["S", "4a", 0.0193, 0.5487, 0.7849], ["O", "4a", 0.047, 0.3891, 0.8029], ["O", "4a", 0.0335, 0.6387, 0.894], ["O", "4a", 0.0401, 0.9996, 0.0181], ["O", "4a", 0.1763, 0.7625, 0.4836], ["O", "4a", 0.2024, 0.6028, 0.6893], ["O", "4a", 0.2107, 0.0823, 0.7872]], "relaxed_in": "r²SCAN", "starting_structure": "a calculated one from the Materials Project"}, "values": {"r²SCAN_gap_without_the_coupling_eV": 1.95, "r²SCAN_gap_with_the_coupling_eV": 1.95, "valence_top_at": "Γ", "conduction_bottom_at": "zone-boundary point k = (0, 0.5, 0.5)", "valence_spin_splitting_meV": 0, "valence_spin_splitting_coefficient_α_eV_Å": "under 0.05", "conduction_spin_splitting_meV": 0}, "ground_state": {"method": "r²SCAN", "program": "dft", "energy_above_hull_meV_per_atom": 0, "magnetic_order": "none"}, "notes_on_the_results": {"notes": ["Without the coupling, neither edge is a threefold level that lies clear of the other bands, so no split-off energy is given.", "Spins at the valence edge: the band's two branches lie within 1 meV of each other. Near Γ they have no splitting that is linear in k, or one with a coefficient under 0.05 eV Å. The fit gives about 0.017, which is too small to be resolved here.", "Spins at the conduction edge: the band's two branches lie within 1 meV of each other. At the zone-boundary point k = (0, 0.5, 0.5) the level is fourfold, or nearly, so no one linear coefficient describes it."]}, "run_times": {"this_property": ["r²SCAN+SOC single point with band energies (36 atoms, 24 k-points, with a search for the band edges over many further k-points): 4.0 min on 16 vCPUs (AMD EPYC)."]}}